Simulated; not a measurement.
{"formula": "C15H13ClN2O2S", "space_group": "P-1", "property": "band gap", "method": {"name": "HSE06, without phonons or spin–orbit coupling, but for the values that name the coupling", "program": "dft", "known_error": ""}, "notes": ["Coordinates of k are in the reciprocal axes of the conventional cell."], "structure": {"cell": {"a": 6.081, "b": 9.97, "c": 11.435, "alpha": 93.91, "beta": 93.88, "gamma": 93.91}, "sites": [["C", "2i", 0.0003, 0.3663, 0.3024], ["C", "2i", 0.001, 0.6531, 0.095], ["C", "2i", 0.0222, 0.7863, 0.2815], ["C", "2i", 0.0585, 0.8861, 0.8179], ["C", "2i", 0.0874, 0.3122, 0.7986], ["C", "2i", 0.1236, 0.2, 0.1644], ["C", "2i", 0.1565, 0.3284, 0.2242], ["C", "2i", 0.1807, 0.7197, 0.6788], ["C", "2i", 0.2041, 0.7128, 0.0706], ["C", "2i", 0.2104, 0.8461, 0.7394], ["C", "2i", 0.2246, 0.8461, 0.2544], ["C", "2i", 0.2447, 0.9888, 0.4296], ["C", "2i", 0.318, 0.8081, 0.1502], ["C", "2i", 0.3467, 0.4242, 0.205], ["C", "2i", 0.3877, 0.405, 0.6821], ["H", "2i", 0.0198, 0.4657, 0.3484], ["H", "2i", 0.0503, 0.1862, 0.6378], ["H", "2i", 0.0921, 0.419, 0.9679], ["H", "2i", 0.0786, 0.9844, 0.8653], ["H", "2i", 0.0845, 0.0281, 0.4081], ["H", "2i", 0.2246, 0.9068, 0.4879], ["H", "2i", 0.2762, 0.6839, -0.0108], ["H", "2i", 0.2967, 0.6883, 0.6161], ["H", "2i", 0.3515, 0.9145, 0.7258], ["H", "2i", 0.3561, 0.0698, 0.4729], ["H", "2i", 0.3705, 0.4806, 0.3828], ["H", "2i", 0.3649, 0.4378, 0.8533], ["H", "2i", 0.4776, 0.8549, 0.1334], ["O", "2i", 0.3418, 0.9443, 0.3256], ["O", "2i", 0.4256, 0.4325, 0.1096], ["N", "2i", 0.2894, 0.3823, 0.7807], ["N", "2i", 0.4265, 0.5045, 0.304], ["S", "2i", 0.3069, 0.341, 0.5452], ["Cl", "2i", 0.3107, 0.1398, 0.0699]], "relaxed_in": "r²SCAN+rVV10", "starting_structure": "a measured one from the Crystallography Open Database"}, "values": {"band_gap_eV": 3.06, "gap_type": "indirect", "valence_top_at": "Γ", "conduction_bottom_at": "zone-boundary point k = (0.5, 0, −0.5)", "least_direct_gap_eV": 3.23, "least_direct_gap_at": "zone-boundary point k = (0, 0.5, 0)", "band_gap_with_spin_orbit_eV": 3.06}, "ground_state": {"method": "r²SCAN+rVV10", "program": "dft", "energy_above_hull_meV_per_atom": 250, "band_gap_eV": 2.35, "magnetic_order": "none"}, "notes_on_the_results": {"notes": ["Spin–orbit coupling doesn't change the gap in r²SCAN on this structure, and so is taken not to change HSE06's."]}, "run_times": {"this_property": ["HSE06 single point with band energies (68 atoms, 16 k-points, bands at 4 k-points): 69 s on 32 vCPUs (Intel Xeon).", "r²SCAN single point, 2 runs (68 atoms): 10 s (16 k-points) and 32 s (60 k-points) on 16 vCPUs (Intel Xeon).", "r²SCAN single point with band energies, 2 runs (68 atoms, 16 k-points): 14 s (bands at 38 k-points) and 22 s (bands at 86 k-points) on 16 vCPUs (AMD EPYC).", "r²SCAN+SOC single point with band energies (68 atoms, 16 k-points, with a search for the band edges over many further k-points): 56 s on 16 vCPUs (Intel Xeon).", "Together these used 73 vCPU-minutes.", "Of these, the runs added for a study of the band edges with spin–orbit coupling (methods run: r²SCAN, r²SCAN+SOC) used 36 vCPU-minutes.", "A calculation may also rest on runs that weren't added for it."]}}